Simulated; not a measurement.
{"formula": "Zr3Ir2PtZn3", "space_group": "P-62m", "property": "electric field gradients and quadrupole couplings", "method": {"name": "r²SCAN", "program": "dft", "known_error": "These runs use's own PAW data, which differ from the ground state's."}, "notes": ["The gradients are for atoms at rest. Vzz is the tensor's principal value of largest size. A coupling is the size of eQVzz/h, for the isotope's tabulated quadrupole moment Q (Stone, IAEA, INDC(NDS)-0833, 2021).", "Spin–orbit coupling is left out, which can move the gradients at and beside Ir and Pt. In our tests it moved some heavy elements' by next to nothing, and Bi's in Bi₂Se₃ by over half.", "We haven't compared a gradient at Pt with measurement, so the known error doesn't cover it."], "caution": "Some of these results are doubtful; see the notes after them.", "structure": {"cell": {"a": 7.172, "c": 3.456}, "sites": [["Zr", "3f", 0.4033, 0, 0], ["Ir", "2d", "1/3", "2/3", 0.5], ["Pt", "1a", 0, 0, 0], ["Zn", "3g", 0.7338, 0, 0.5]], "relaxed_in": "r²SCAN", "starting_structure": "a calculated one from the Open Quantum Materials Database"}, "values": {"sites": {"Zr": {"Vzz_1e21_V_per_m2": 4.44, "asymmetry": 0.46, "isotope": "91Zr", "quadrupole_coupling_size_MHz": 18.9, "highest_NQR_line_MHz": 5.45}, "Ir": {"Vzz_1e21_V_per_m2": 31.9, "asymmetry": 0.0, "Vzz_axis": "along c", "isotope": "191Ir", "quadrupole_coupling_size_MHz": 629, "highest_NQR_line_MHz": 315}, "Pt": {"Vzz_1e21_V_per_m2": 15.1, "asymmetry": 0.0}, "Zn": {"Vzz_1e21_V_per_m2": 1.68, "asymmetry": 0.15, "isotope": "67Zn", "quadrupole_coupling_size_MHz": 4.95, "highest_NQR_line_MHz": 1.48}}}, "ground_state": {"method": "r²SCAN", "program": "dft", "energy_above_hull_meV_per_atom": 48, "magnetic_order": "none"}, "notes_on_the_results": {"notes": ["By Löwdin's projections in the DFT code, Ir's d orbitals hold 8.16 electrons, and dxy + dx²−y² − (dxz + dyz)/2 − dz² is +0.05, with z along the axis of Vzz. These counts move charge from anions to cations, so they compare only between sites with like neighbours, and to about 0.03 electron. A positive imbalance makes Vzz more positive, but uneven p orbitals, which aren't counted, often outweigh it.", "The gradient at Pt is what is left of large parts that cancel.", "The gradient at Ir is less sure than the known error says.", "At Zr, Pt and Zn, a coarser mesh of k-points may change the gradient by up to a quarter, or by 0.04 × 10²¹ V/m² where it is small."]}, "run_times": {"this_property": ["r²SCAN single point with electric field gradients (9 atoms, 3,456 k-points): 2.4 min on 4 vCPUs (Intel Xeon).", "r²SCAN single point with electric field gradients on a coarser k-mesh as a check (9 atoms, 1,458 k-points): 38 s on 4 vCPUs (Intel Xeon).", "r²SCAN single point (9 atoms, 686 k-points): 48 s on 4 vCPUs (Intel Xeon).", "Together these used 15 vCPU-minutes."]}}